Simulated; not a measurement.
{"material": "amorphous SiO₂/largely crystalline HfO₂ with an oxide layer of 75% Ce and 25% Nb", "family": "dipole layers between amorphous silica and largely crystalline hafnia", "design": {"dopant": "Nb", "codopant": "Ce", "share": 75}, "added_cations_1e14_per_cm2": {"Ce": 5.44, "Nb": 1.81}, "method": "Learned potentials made this structure. NEP89 quenched the two films, and PET-MAD relaxed them, and then, with every mass set to 25 u, melted the middle of the stack at 5000 K, held it at 3200 K for 4.5 ps, cooled it to 1400 K in 9 ps and then to 100 K, and relaxed it. r²SCAN at 500 eV (PAW, Γ point, dipole correction) then relaxed it for up to 12 steps, towards 0.12 eV/Å. Atoms tagged 0 stayed where the potentials put them, and those tagged 2 moved as one body. The undoped stacks' and crystalline oxides' values were calculated beforehand in the DFT code, with the same PAW files. A threshold shift is the vacuum step of a blank, which is the same stack with a layer of HfO₂, less this stack's.", "check_against_measurements": "This method missed its check: for six elements, differences between mean shifts were 0.32 V off, where 0.25 was allowed and predicting no change gives 0.44. That supports a large change's direction, and not its size. The other quantities are unchecked. No measured shift was compared for Ce. No measured shift was compared for Nb.", "limits": "There is no silicon channel, gate metal or fixed charge, and the layer was put at the interface by hand. The potentials have no explicit long-range electrostatics. PET-MAD's energies favour large dipoles more than r²SCAN's do, so it probably exaggerates differences between layers. The slab's free faces can set its gap. The melt's height is fixed by an assumed volume for each oxide, which the added thickness mostly repeats.", "note": "This is one small glass. Its step scatters from glass to glass by 0.6 to 1.2 V, depending on the layer, so only the mean of many is a prediction. A state's shares are as the DFT code divides it among the atoms, and another division would give other shares.", "zero_of_the_shifts": "The blank only adds HfO₂ to HfO₂, which should shift nothing, yet its vacuum step lies 0.26 ± 0.05 V from that of the stack with no layer, for an unknown cause. So the zero of these shifts is unsure by about that much, and those from the blank were mostly more negative than the measured ones.", "threshold_shift_of_all_cells_V": {"mean": -0.548, "standard_error": 0.058, "cells": 121, "mean_from_the_stack_with_no_layer": -0.285}, "r2SCAN": {"vacuum_step_hafnia_less_silica_eV": -1.169, "slab_gap_eV": 1.037, "highest_filled_state_shares": {"O": 0.96, "Si": 0.0, "Hf": 0.04, "Ce": 0.0, "Nb": 0.0}, "lowest_empty_state_shares": {"O": 0.03, "Si": 0.0, "Hf": 0.0, "Ce": 0.96, "Nb": 0.0}, "threshold_shift_V": -0.402, "largest_force_left_eV_per_angstrom": 0.104, "dopants": {"Ce": {"effective_coordination_number": 4.88, "oxygen_bond_angstrom": 2.226, "share_of_its_oxygens_on_Si": 0.32, "share_of_its_oxygens_on_Hf": 0.6}, "Nb": {"effective_coordination_number": 4.51, "oxygen_bond_angstrom": 1.896, "share_of_its_oxygens_on_Si": 0.22, "share_of_its_oxygens_on_Hf": 0.56}}, "Si_O_Si_bridges": 40, "oxygens_on_one_Si": 16, "O_O_bonds": 0}, "structure_from_the_learned_potentials": {"cell_angstrom": [10.5, 10.5, 30.0], "elements": "O Si Si O O Si Si O O Si O O O O O O Si Si O O O O O Si O O O O O Si O O Si Si Si O O O O O Si O Si O O Si O Si O O O O O O Si Si Si O Si O Si O O O O O Si Si Si O O O O O O O Hf O O Hf Hf O Hf O Hf O O Hf O O O Hf O O Hf O Hf O O Hf O O O O Hf O O O Hf Hf O O O Hf O Hf O Hf O O O Hf O Hf O Hf O O O Hf O O Hf O O Hf O Hf O O O Hf O O Ce O Ce Nb Ce O Ce O O O O O O O O O O Ce O O O Ce Nb O O", "tags": "0111011010010010000011001111000001011000110100110100011000110100110110001221211212112121121222211112112222122112222121112112211212111221221121221111111111111111111111111", "positions_angstrom": [[3.617, 1.126, 7.59], [9.435, 8.673, 15.511], [7.232, 2.08, 11.291], [8.096, 1.044, 10.408], [2.63, 7.328, 5.763], [10.378, 0.855, 18.438], [1.491, 1.338, 11.092], [6.095, 4.151, 6.0], [5.339, 5.357, 16.261], [1.507, 3.139, 6.386], [9.418, 0.23, 6.217], [1.919, 8.201, 10.227], [2.141, 4.634, 6.147], [0.182, 6.115, 6.209], [8.165, 3.078, 12.134], [10.441, 2.784, 6.054], [6.279, 2.517, 6.191], [1.749, 6.162, 6.539], [7.219, 9.412, 7.069], [8.988, 1.961, 8.14], [4.252, 8.942, 10.887], [7.346, 2.458, 18.47], [2.459, 2.173, 5.489], [8.832, 9.543, 7.17], [6.604, 5.124, 13.028], [1.443, 6.472, 14.132], [9.891, 7.306, 11.431], [2.738, 8.221, 12.827], [9.32, 8.074, 6.774], [2.61, 7.685, 8.859], [4.846, 8.746, 6.53], [6.202, 2.205, 7.79], [6.778, 5.261, 6.991], [9.16, 7.185, 12.889], [9.443, 6.507, 7.145], [0.203, 1.132, 10.122], [8.019, 5.64, 10.752], [1.699, 2.822, 7.981], [9.465, 6.393, 8.777], [7.808, 2.2, 5.739], [2.479, 7.7, 14.342], [5.564, 6.634, 11.192], [3.26, 8.761, 6.307], [0.163, 4.95, 10.855], [5.09, 1.649, 5.474], [9.194, 1.832, 6.515], [2.728, 1.801, 10.125], [2.703, 8.98, 11.434], [9.324, 9.931, 8.668], [9.591, 1.552, 17.216], [3.969, 6.852, 9.173], [2.619, 8.9, 7.784], [6.53, 4.688, 8.491], [9.678, 8.241, 13.967], [6.967, 6.184, 11.845], [3.077, 2.262, 8.617], [6.088, 8.315, 7.436], [6.265, 6.781, 6.946], [9.577, 6.045, 10.377], [2.002, 10.403, 11.68], [3.602, 1.123, 5.959], [3.131, 4.837, 12.358], [8.343, 5.433, 6.646], [1.749, 6.509, 8.147], [6.17, 2.884, 10.356], [4.398, 0.664, 14.399], [5.746, 3.326, 8.868], [9.309, 0.909, 9.357], [4.982, 7.698, 10.136], [5.972, 8.356, 9.069], [3.092, 10.142, 5.456], [4.138, 3.494, 8.717], [4.264, 1.995, 20.206], [0.25, 7.96, 22.52], [0.298, 9.711, 24.475], [0.158, 4.738, 18.031], [1.664, 9.71, 23.0], [9.468, 5.664, 20.311], [10.262, 10.047, 15.584], [6.913, 2.703, 23.018], [9.43, 6.598, 18.37], [5.502, 0.958, 22.53], [4.114, 3.841, 20.631], [1.885, 2.851, 20.95], [9.505, 4.454, 24.11], [9.383, 0.483, 19.77], [8.357, 9.707, 24.54], [7.651, 4.525, 20.206], [4.842, 9.088, 16.384], [8.024, 4.453, 22.732], [1.679, 5.997, 20.942], [6.913, 6.204, 23.018], [3.1, 9.708, 24.534], [8.359, 6.207, 24.54], [1.664, 2.709, 22.997], [5.554, 4.416, 19.417], [6.456, 8.015, 19.875], [3.937, 7.051, 14.866], [10.169, 3.494, 14.478], [6.916, 9.705, 23.014], [6.659, 10.324, 18.62], [8.621, 8.124, 19.472], [5.543, 2.703, 24.491], [5.498, 4.452, 22.532], [1.663, 6.21, 23.0], [2.779, 7.96, 22.716], [2.753, 4.59, 19.256], [8.028, 7.955, 22.727], [9.503, 7.956, 24.11], [0.528, 4.33, 20.27], [6.859, 6.317, 20.845], [5.499, 7.948, 22.531], [8.358, 2.703, 24.544], [9.505, 0.956, 24.109], [5.544, 6.201, 24.491], [8.164, 3.892, 13.966], [0.248, 4.458, 22.519], [2.551, 0.983, 19.98], [3.229, 0.102, 18.35], [6.879, 9.726, 20.916], [0.3, 2.709, 24.476], [9.038, 3.432, 17.652], [6.949, 2.738, 20.982], [4.246, 4.457, 24.112], [5.542, 9.705, 24.481], [10.425, 9.003, 20.085], [0.717, 7.473, 19.072], [2.782, 0.957, 22.714], [7.93, 3.847, 16.056], [4.246, 7.956, 24.112], [2.836, 6.34, 17.34], [5.849, 3.184, 14.512], [7.46, 1.02, 20.085], [2.777, 4.462, 22.716], [0.299, 6.207, 24.477], [4.642, 7.083, 16.902], [0.252, 0.963, 22.518], [4.248, 0.956, 24.111], [0.438, 9.859, 18.327], [9.341, 3.233, 19.797], [8.03, 0.955, 22.724], [2.602, 6.68, 19.284], [3.101, 2.708, 24.527], [3.101, 6.21, 24.532], [2.191, 3.845, 16.838], [1.582, 1.795, 15.866], [4.436, 5.065, 13.879], [6.542, 9.691, 16.893], [10.338, 1.372, 14.543], [6.487, 7.77, 17.813], [1.042, 4.656, 12.858], [2.234, 8.945, 15.346], [1.658, 9.817, 20.816], [9.625, 7.498, 16.598], [1.103, 1.866, 18.8], [3.908, 2.641, 17.095], [7.934, 5.169, 18.286], [7.848, 9.13, 15.678], [9.258, 5.632, 13.421], [7.58, 7.484, 12.606], [8.161, 1.682, 14.347], [5.874, 3.47, 17.202], [6.274, 0.938, 16.201], [4.423, 7.5, 19.278], [1.109, 2.249, 12.381], [3.093, 0.245, 16.259], [6.068, 1.387, 14.21], [6.311, 1.205, 12.338], [2.718, 4.203, 14.915]]}, "structure_after_r2SCAN": {"cell_angstrom": [10.5, 10.5, 30.0], "elements": "O Si Si O O Si Si O O Si O O O O O O Si Si O O O O O Si O O O O O Si O O Si Si Si O O O O O Si O Si O O Si O Si O O O O O O Si Si Si O Si O Si O O O O O Si Si Si O O O O O O O Hf O O Hf Hf O Hf O Hf O O Hf O O O Hf O O Hf O Hf O O Hf O O O O Hf O O O Hf Hf O O O Hf O Hf O Hf O O O Hf O Hf O Hf O O O Hf O O Hf O O Hf O Hf O O O Hf O O Ce O Ce Nb Ce O Ce O O O O O O O O O O Ce O O O Ce Nb O O", "tags": "0111011010010010000011001111000001011000110100110100011000110100110110001221211212112121121222211112112222122112222121112112211212111221221121221111111111111111111111111", "positions_angstrom": [[3.617, 1.126, 7.59], [9.512, 8.574, 15.359], [7.195, 1.995, 11.237], [8.089, 0.98, 10.377], [2.63, 7.328, 5.763], [10.395, 0.674, 18.208], [1.489, 1.302, 11.053], [6.095, 4.151, 6.0], [5.218, 5.133, 16.105], [1.507, 3.139, 6.386], [9.418, 0.23, 6.217], [1.884, 8.19, 10.207], [2.141, 4.634, 6.147], [0.182, 6.115, 6.209], [8.126, 2.994, 12.084], [10.441, 2.784, 6.054], [6.279, 2.517, 6.191], [1.749, 6.162, 6.539], [7.219, 9.412, 7.069], [8.988, 1.961, 8.14], [4.216, 8.957, 10.863], [7.326, 2.265, 18.245], [2.459, 2.173, 5.489], [8.832, 9.543, 7.17], [6.603, 5.128, 13.0], [1.496, 6.282, 14.033], [9.978, 7.133, 11.381], [2.681, 8.159, 12.768], [9.32, 8.074, 6.774], [2.61, 7.685, 8.859], [4.846, 8.746, 6.53], [6.202, 2.205, 7.79], [6.778, 5.261, 6.991], [9.227, 7.075, 12.82], [9.443, 6.507, 7.145], [0.2, 1.123, 10.099], [7.97, 5.628, 10.717], [1.699, 2.822, 7.981], [9.465, 6.393, 8.777], [7.808, 2.2, 5.739], [2.502, 7.529, 14.242], [5.553, 6.689, 11.225], [3.26, 8.761, 6.307], [0.048, 4.741, 10.744], [5.09, 1.649, 5.474], [9.194, 1.832, 6.515], [2.737, 1.77, 10.12], [2.669, 8.961, 11.404], [9.324, 9.931, 8.668], [9.6, 1.403, 17.01], [3.969, 6.852, 9.173], [2.619, 8.9, 7.784], [6.53, 4.688, 8.491], [9.835, 8.14, 13.832], [6.963, 6.202, 11.83], [3.077, 2.262, 8.617], [6.088, 8.315, 7.436], [6.265, 6.781, 6.946], [9.543, 5.926, 10.321], [1.964, 10.375, 11.68], [3.602, 1.123, 5.959], [3.087, 4.743, 12.14], [8.343, 5.433, 6.646], [1.749, 6.509, 8.147], [6.147, 2.857, 10.35], [4.329, 0.555, 14.302], [5.746, 3.326, 8.868], [9.307, 0.903, 9.336], [4.971, 7.716, 10.13], [5.972, 8.356, 9.069], [3.092, 10.142, 5.456], [4.138, 3.494, 8.717], [4.24, 1.895, 19.992], [0.194, 7.812, 22.272], [0.243, 9.563, 24.226], [0.125, 4.561, 17.788], [1.609, 9.562, 22.752], [9.455, 5.514, 20.094], [10.355, 9.937, 15.438], [6.858, 2.555, 22.77], [9.399, 6.428, 18.144], [5.446, 0.81, 22.282], [4.037, 3.729, 20.41], [1.855, 2.713, 20.702], [9.449, 4.306, 23.862], [9.393, 0.311, 19.534], [8.301, 9.559, 24.292], [7.633, 4.386, 20.011], [4.831, 8.948, 16.183], [7.969, 4.305, 22.483], [1.713, 5.825, 20.692], [6.858, 6.056, 22.77], [3.044, 9.56, 24.286], [8.303, 6.059, 24.292], [1.608, 2.561, 22.749], [5.514, 4.254, 19.202], [6.466, 7.879, 19.615], [3.999, 6.905, 14.657], [10.11, 3.403, 14.463], [6.861, 9.557, 22.765], [6.727, 10.122, 18.39], [8.6, 7.958, 19.235], [5.488, 2.555, 24.242], [5.442, 4.304, 22.284], [1.607, 6.062, 22.751], [2.724, 7.812, 22.468], [2.711, 4.436, 18.962], [7.972, 7.807, 22.478], [9.448, 7.808, 23.862], [0.509, 4.191, 20.023], [6.821, 6.181, 20.592], [5.443, 7.801, 22.283], [8.302, 2.555, 24.295], [9.45, 0.808, 23.86], [5.488, 6.053, 24.242], [8.104, 3.815, 13.89], [0.192, 4.31, 22.27], [2.546, 0.838, 19.819], [3.283, -0.09, 18.236], [6.857, 9.575, 20.677], [0.245, 2.561, 24.227], [9.0, 3.257, 17.445], [6.949, 2.583, 20.74], [4.191, 4.309, 23.864], [5.487, 9.557, 24.233], [10.408, 8.834, 19.846], [0.688, 7.297, 18.853], [2.726, 0.809, 22.466], [7.792, 3.705, 15.922], [4.191, 7.808, 23.864], [2.795, 6.205, 17.083], [5.793, 3.055, 14.3], [7.476, 0.863, 19.874], [2.722, 4.314, 22.468], [0.244, 6.059, 24.228], [4.636, 6.933, 16.697], [0.197, 0.815, 22.27], [4.192, 0.808, 23.862], [0.433, 9.673, 18.074], [9.327, 3.074, 19.56], [7.974, 0.808, 22.475], [2.583, 6.542, 19.018], [3.045, 2.56, 24.278], [3.045, 6.062, 24.283], [2.139, 3.705, 16.586], [1.552, 1.669, 15.668], [4.386, 4.898, 13.658], [6.56, 9.51, 16.67], [10.278, 1.272, 14.382], [6.51, 7.58, 17.538], [0.994, 4.53, 12.721], [2.237, 8.681, 15.336], [1.621, 9.654, 20.583], [9.65, 7.359, 16.402], [1.143, 1.658, 18.552], [3.818, 2.467, 16.91], [7.916, 5.0, 18.088], [7.918, 9.024, 15.462], [9.26, 5.529, 13.36], [7.662, 7.468, 12.57], [8.112, 1.567, 14.246], [5.804, 3.291, 17.068], [6.258, 0.781, 16.039], [4.413, 7.347, 18.979], [1.081, 2.2, 12.344], [3.0, 0.053, 16.155], [6.006, 1.242, 14.08], [6.267, 1.065, 12.215], [2.679, 3.977, 14.636]]}, "run_times": ["melt and quench of 2 cells with the learned potential PET-MAD, 64 runs (169 atoms): 2,095 to 5,695 s each on 4 vCPUs (AMD EPYC, Intel Xeon).", "r²SCAN relaxation, 127 runs (169 atoms): 546 to 6,864 s each on 16 vCPUs (AMD EPYC, Intel Xeon).", "HSE06 single point, 4 runs (169 atoms): 672 to 1,962 s each on 16 vCPUs (AMD EPYC, Intel Xeon).", "r²SCAN relaxation, with no result as it passed its time limit: 21,604 s on 16 vCPUs (Intel Xeon)."]}